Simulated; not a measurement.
{"film": "Ti5Si3", "face": "Ti₅Si₃(0001)", "precursor": "Ti(CH3)2Cp2", "co_reactants": ["SiCl4", "H2"], "abbreviations": {"CpH": "cyclopentadiene, C5H6", "Cp": "cyclopentadienyl, C5H5"}, "about": "A calculated cycle of thermal atomic layer deposition (ALD), in growth on one face of the film itself, so it says nothing of nucleation on another material. Its values are calculated, and use a measurement only where they say so. The precursor and the process may never have been tried, and volatility wasn't calculated. * marks an adsorbed species, (g) a gas and (s) a solid. Formulas show which atoms are joined, and no multiple bonds.", "caveat": "In rev-vdW-DF2's tests of this slab with Cl, CO and an adatom, a finer k-mesh than the energies' moved an energy of adsorption by up to 0.005 eV (0.2%), and more held layers by 0.08 eV (3.8%), where the percentages are of those energies' mean size. The moments lie in the slab's held underside, and the calculated crystal has none. They vary by a few μB a cell with the method and the k-mesh, at little cost in energy. r²SCAN+rVV10 would make the clean slab a stronger magnet, and 10 meV an atom lower than without spin, but that state isn't used.", "series": ["Thermal ALD on Ti₅Si₃(0001) with SiCl4 and then H2, in which the metal's precursor changes", "Thermal ALD on Ti₅Si₃(0001) from Ti(CH3)2Cp2, in which the co-reactant changes", "Thermal ALD from Ti(CH3)2Cp2 and SiCl4 and then H2, in which the film or its face changes"], "conditions": "Ti(CH3)2Cp2 at 10 Pa for 2 s, then SiCl4 at 100 Pa for 10 s, then H2 at 100 Pa for 10 s, each followed by 5 s in vacuum.", "method": {"slab": "The slab was cut from the crystal at rev-vdW-DF2's lattice (a = 7.444, c = 5.105 Å), and is 7.7 Å thick, with its lowest 53% of atoms held and Si and Ti outermost. In rev-vdW-DF2 it had the lowest surface energy of 13 endings of 3 low-index faces that aren't polar, each in its smallest cell, at chemical potentials midway between those of the film's equilibria with its two neighbouring solids. It's a magnet in rev-vdW-DF2, with up to 0.3 μB on an atom, and the learned potentials that proposed its structures take no spin.", "dft": "Plane-wave PAW DFT in our DFT code. Each adsorbed fragment and each step was calculated alone on a slab about 11 to 14 Å wide. Learned potentials proposed poses and paths, and rev-vdW-DF2 gave the structures and the adsorbates' harmonic vibrations. r²SCAN+rVV10, optB88-vdW and RPBE are single points on those. optB88-vdW is close kin to rev-vdW-DF2, so their agreement shows little. RPBE has no dispersion, and can leave a molecule unbound on those structures, which acts as a false barrier to its landing, so its kinetics means little for bulky precursors. r²SCAN+rVV10 would make this slab a magnet, so for states with a moment it ran without spin, and rev-vdW-DF2's change with spin was added. ", "network": "The steps were listed by rule: the loss of each ligand, the scissions of small fragments, chosen transfers of H and of ligands, and the ways to volatile products. A step outside that list may be faster. A metal complex or silane that any of our cycles doses is taken only in the pose in which it lands, even where a step makes it on the face. Some have a form that is lower by 0.2 to about 2 eV, so such a step can be far too slow. A larger ligand breaks down only by the one or two routes that a rough search with the learned potential PET-MAD found easiest, and takes H in one order. That choice matters: for one Ru precursor, adding other cycles' carbon fragments cut the growth 7 to 600 times, and the precursor's own deposition thousands of times.", "rates": "Harmonic transition-state theory, on the adsorbates' own modes less a saddle's lowest, with those under 50 cm⁻¹ raised to that, and ideal gases with their full entropy. There's no tunnelling, and equivalent paths count once. Diffusion and a molecule's landing in its adsorbed state are assumed to have no barrier. An atom joins or leaves a solid, with no barrier, as a bare adatom. On a flat face a lone one usually lies well above the solid, so the last ligand may leave more easily at a real step or island. A metal atom can also do so with one of the face's O, as at a kink, and in a further run with one halogen. Either can give etching, which may or may not be real. Where DFT's layers of a compound film's own elements, or of Al or Zn, gather into islands, atoms also pass straight between those and the solids, which can speed etching as well as growth, though a step's values are a lone adatom's. Other atoms first have to leave theirs.", "simulation": "Our own mean-field rate equations, with 15 sites a nm² and nothing fitted to measurements, ran from the clean face for up to 100 cycles. Residues can go on building up for thousands, so even a growth that isn't marked as still changing may later fall, or stop. By-products never return, one with a metal, Si or B but no C or H leaves no faster than its vapour pressure in that functional allows (where it isn't also a reactant, and the calculated solids and 100 Pa of O2 can make it up; RPBE's is often many powers of ten above the others', and can give false etching), and the face keeps its structure. In a cycle, residues stay on top and block the face, and a solid that their chemical potentials favour is only noted. The precursor was also run by itself, on the steps that all its cycles on this face share, and once more with its metal's carbides, nitrides, oxides and phosphides free to grow and one atomic layer of the film within reach. Any carbon of its own can also become graphite, with no barrier, in a third such run, and in no other. In those three its own O, and its N except on a nitride, are crowded as its other fragments are. No other solid has a surface of its own, so the model can miss the growth of an oxide that ends a real window. The cycles ended sooner only where they repeated exactly, or were very slow to integrate. Any others are marked as still changing if their deposit varied by over 5% plus 0.005 atoms a nm² in the last 30, unless they swing. A swing's mean can depend on the time steps. The metal and each calculated compound of the film's two elements can grow, with no barrier to nucleation or to mixing, though a bare metal atom reaches a compound only through its pure solid, and one atomic layer of the earlier film can react in each cycle, or in the whole of a reactant's run by itself. Many windows rest on that depth. Si or B that nothing takes up stays adsorbed, so its dose limits itself by assumption. Bare foreign adatoms that are under 1e-20 a site name no solid, unless the face also holds islands of them, or bare carbon chains.", "crowding": "A fragment's binding weakens as in DFT's layers of it, or of one with the same two or more atoms other than H, and steeply beyond the densest, which a small cell can make too sharp for a large ligand. Any other, and NH3, is raised by the layer's spreading pressure times its van der Waals footprint, and if it's volatile by at most its binding. Any attraction in DFT's layers is left out, unless single atoms gather into islands. A gas with a calculated vapour pressure counts as volatile above 1e-4 Pa, a sharp switch that can itself start or stop the growth. Only this cycle's own layers lend their curves, so another cycle on this face may crowd the same fragment differently. A molecule that may lie on top of the layer takes almost no room, so one that evaporates slowly can pile up past a layer. A metal complex's saddle is raised as its reactants are, and any other by the mean of its two sides. There are no hydrogen bonds between unlike species, so NH3 and H2O are hindered too much. In 5678 of our rev-vdW-DF2 calculations of a fragment or a saddle in a layer of another, made after this rule was chosen, the mean rise was 0.52 eV, and 0.80 eV by this rule, whose mean error was 0.50 eV (77% of the rises' mean size). 40% of those layers were of O, CO, Cl or F, and 75% on pure metals. A full layer can jam, since a step's products need their whole size in it, which can give a false lack of growth. Growth can be very sensitive to those sizes: making one residue 7% smaller cut one cycle's a hundredfold, and giving fragments that differ only in H their own sizes, in place of one, moved some onsets by over 200 K, in several functionals alike. The model also assumes that H crowds only H, that bare metal atoms crowd only each other, that a co-reactant's own O, N, halogen, Si, B, Al or Zn species crowd only each other (but for O beside a halide or oxide precursor), and that all the rest crowd each other. In DFT's layers those groups do crowd each other. The assumption stands in for a real layer's defects and for reactions on top of it, so the groups' amounts can add up to more than a real face holds. One further run has a single group. Where a layer was calculated in two cells, and its lone fragment binds more strongly in the wider one than in the narrower, that gain is left out, as is any smaller repulsion."}, "checks_against_measurements": ["This model missed our pass mark against published processes (70% of each outcome right, and temperatures within 50 K, better than guessing their median and 75% in order). So did an earlier version, whose cases guided its changes. It ran at its own doses, on flat faces, and is fitted to no case, but wasn't built blind to any. Growth counted, self-limited or not, at any temperature that the paper tried, unless one foreign solid stayed favoured. The figures are rev-vdW-DF2's. Its new cases are too few for a pass. Of 6 processes that grew the metal, it grew it in 3, but all of those are just old cases with one more dose. In 6 that grew an oxide or a nitride, it grew no metal, but nothing else either. For 7 precursors, its temperatures of decomposition were a mean 219 K from the published ones (42% of the absolute temperature; +162 K with its sign), or 120 K (23%; +40 K) if their carbon can become graphite, against 85 K for guessing their median. Many of the published ones are only upper bounds, and one is disputed. On the old cases, which are no test of the changes, it grew the metal in 19 of the 24 that did (RPBE in 4, and rev-vdW-DF2 in 2 if every adsorbate crowds every other), and wrongly in 3 of the 11 that didn't. It was off by 78 K (16%; +58 K) in 18 lowest reported temperatures of growth, against 47 K for guessing, and by 267 K (50%; +255 K) in 8 of decomposition, or 126 K (24%; +37 K) with graphite, against 86 K. Temperatures outside 50 to 650 °C count as those ends, and without graphite 9 of the 15 precursors didn't decompose below 650 °C. Most of the processes that grew the metal burn the ligands of Ru, Rh or Ir, and none confirms the model's growth from a chloride, or of a silicide or an aluminide.", "The model also missed our pass mark on published processes for Co, Cu, Ni, Pt, W and four nitrides, with no silicide or aluminide among them. They were listed beforehand, but the model was then changed after runs on closely related cycles, and a few weren't calculated. In rev-vdW-DF2 it grew the metal in 13 of 15 that did (7 if every adsorbate crowds every other, and 4 in RPBE), though two of those were only a Cu precursor's own decomposition. The count stayed at 13 until more of nitrogen's steps were added, which made it 14, but that came after these results had been seen, so the gain is no test. It grew the metal in just 2 of 12 more that had been set aside as poorer tests. It grew a conducting nitride in 2 of 10 that did, and only from 450 °C. Of 28 that gave an oxide, another nitride or nothing, it wrongly grew the conductor in 11 (4 with that crowding), and nothing in 14. With O₂ or O₃ as the only co-reactant, all 12 processes of Co, Cu, Ni and W really gave oxides, but it gave the metal in 7. It was off by a mean 122 K (23% of the absolute temperature; +89 K with its sign) in 11 lowest reported temperatures of growth, most of all on the nitrides, against 79 K for guessing their median. In 11 temperatures of decomposition, many only bounds and none on Cu or Ni, it was off by 264 K (51%; +264 K), or 135 K (26%; +84 K) with graphite, against 66 K. Those figures count as 650 °C the 2 that didn't grow below that, and the 7 that didn't decompose (1 with graphite).", "Against the tabulated enthalpies of 26 whole reactions of 12 precursors (halides, carbonyls and RuO₄), for each molecule of precursor, the mean absolute error was 1.57 eV (47% of the mean size) in rev-vdW-DF2, 1.59 (47%) in r²SCAN+rVV10, 1.94 (57%) in optB88-vdW and 1.76 (52%) in RPBE. Every one was too far uphill in every method, so the methods' spread doesn't show this error. VASP repeated three of them in all but RPBE, and was a further 0.05 to 0.36 eV uphill (2% to 13% of the error). In rev-vdW-DF2, 93 differences between them of over 0.3 eV (5.1 on average) were 15% off, and 95% had the right sign. So rev-vdW-DF2 missed our pass mark (0.5 eV and 15%). For 3 that burn two precursors' ligands, the mean absolute error was 5.53 eV (8.9% of the mean size) in rev-vdW-DF2, 4.46 (7.1%) in r²SCAN+rVV10, 5.67 (9.1%) in optB88-vdW and 4.88 (7.8%) in RPBE. So rev-vdW-DF2 missed our pass mark (the same).", "Against 15 barriers of small molecules on Ru, Rh, Ir and NiAl, derived from measurements (three are those of functionals that match molecular beams, one of them RPBE), the mean absolute error was 0.41 eV (46% of the mean size) in rev-vdW-DF2, 0.50 (55%) in r²SCAN+rVV10, 0.35 (39%) in optB88-vdW and 0.16 (18%) in RPBE. On average rev-vdW-DF2 put the 7 from the gas 0.56 eV (77%) too low, the 5 splittings on the surface 0.29 eV (31%) too low and the 3 recombinations 0.28 eV (22%) too high. In rev-vdW-DF2, 29 differences between them of over 0.2 eV (0.87 on average) were 58% off, and 86% had the right sign. So rev-vdW-DF2 missed our pass mark (0.2 eV and 25%, with differences under 50% off and 85% right in sign). RPBE met it. Trends between faces are barely tested. No measured case had a halogen, a precursor or a large ligand, or was on Mo or a silicide.", "Against 9 binding energies of H, O and small molecules on Ru, Rh and Ir, derived from measurements, the mean absolute error was 0.33 eV (29% of the mean size) in rev-vdW-DF2, 0.49 (43%) in r²SCAN+rVV10, 0.33 (29%) in optB88-vdW and 0.29 (25%) in RPBE. In rev-vdW-DF2, all of them were too strong. RPBE's error is mostly that of NH₃ and two alkanes, which it binds too weakly or not at all. In rev-vdW-DF2, 7 differences between them of over 0.2 eV (0.61 on average) were 25% off, and 100% had the right sign. So rev-vdW-DF2 missed our pass mark (0.2 eV and 25%, with differences under 50% off and 85% right in sign). Trends between faces are barely tested. No measured case had a halogen, a precursor or a large ligand, or was on Mo or a compound."], "this_network": {"fragments": 86, "steps": {"with a saddle": 107, "with no saddle on their lowest proposed path": 9, "with an estimated top": 11, "dropped, since a fragment of theirs falls apart by itself": 1}, "layers": 14}, "how_steps_are_given": "Each functional's list is the reaction energy and the barrier (electronic, in eV), and log10 of the rate constant per second at 200, 300 and 400 °C. All are for the bare face, and count from reactants that lie apart, so crowding changes them. A rate is the constant times each reactant's coverage, and a landing's is for one site at its dose's pressure. The bonds and the prefactor are rev-vdW-DF2's, and the prefactor goes with the electronic barrier at 300 °C. The lists of fastest steps rank only scissions, chosen transfers and desorption, and not additions or most other reverse steps, which may be faster.", "cycle": {"simulation": "rev-vdW-DF2's at 350 °C", "outcome": "etching, with solid SiC favoured; a dose converts or removes nearly all of the main solid within reach, so the amounts may depend on that assumed depth", "route": "A closed route for one unit of film, which doesn't run at any useful rate. It's pieced together from the commonest steps in any of that simulation's cycles, with a preference for taking up a co-reactant and for ordinary by-products.", "net": {"reaction": "5 Ti(CH3)2Cp2(g) + 13 SiCl4(g) + 36 H2(g) → Ti5Si3(s) + 10 cyclo[CH(SiH3)CHCHCHCH](g) + 5 C2H4(g) + 52 HCl(g)", "electronic energy, and free energy at 200, 300 and 400 °C with each gas at 1 bar, in eV": {"rev-vdW-DF2": [48.65, 35.24, 32.54, 29.89], "r²SCAN+rVV10": [53.03, 39.62, 36.92, 34.28], "optB88-vdW": [50.89, 37.48, 34.78, 32.14], "RPBE": [41.94, 28.53, 25.83, 23.18]}, "agreement": "The functionals agree on the sign at 300 °C, where they differ by up to 11.09 eV, or 34% of its mean size.", "by_other_methods": {"about": "Enthalpy at 298 K, partly from measurement. The gases and the solid's free atoms are in each method, in Gaussians, with rev-vdW-DF2's vibrations. The atoms condense by their elements' measured enthalpies of sublimation (CRC Handbook, 2000), and a compound forms from its elements in rev-vdW-DF2. It has no spin–orbit coupling, whose lowering of a heavy atom would put deposition further downhill. No rate or simulation uses it. Against the tabulated enthalpies of 12 reductions of gaseous halides and oxides by H₂, the mean absolute error was 0.46 eV (20% of the mean size) in ωB97M-V, 0.55 (23%) in ωB97M(2) and 0.35 (15%) in CCSD(T). So ωB97M-V missed our pass mark (0.5 eV and 15%). On the 26 reactions by which the slabs' methods were checked, the mean absolute error was 0.72 eV (21% of the mean size) in ωB97M-V, 0.85 (25%) in ωB97M(2) and 0.32 (9.4%) in CCSD(T). On the 3 that burn ligands, the mean absolute error was 1.68 eV (2.7% of the mean size) in ωB97M-V, 1.68 (2.7%) in ωB97M(2) and 0.32 (2.1%) in CCSD(T) (on the 1 that gave a value). No scored case had Rh or Ir.", "enthalpy_at_25_°C_eV": {"CCSD(T)": 48.07, "ωB97M-V": 46.24, "ωB97M(2)": 47.65}}}, "doses": [{"dose": "Ti(CH3)2Cp2", "sum": "5 Ti(CH3)2Cp2(g) + 3 Si* → Ti5Si3(s) + 10 cyclo[CCCCHCH]* + 5 C2H4(g) + 40 H*", "steps": [{"step": "Ti(CH3)2Cp2(g) → Ti(CH3)2Cp2*", "times": "5", "rev-vdW-DF2": [-1.81, 0.0, 3.7, 3.7, 3.7], "r²SCAN+rVV10": [-1.92, 0.0, 3.7, 3.7, 3.7], "optB88-vdW": [-1.82, 0.0, 3.7, 3.7, 3.7], "RPBE": [-0.14, 0.0, 0.1, -0.1, -0.2]}, {"step": "Ti(CH3)2Cp2* → Ti(CH2)(CH3)Cp2* + H*", "times": "5", "note": "Its top isn't a converged saddle, but is held where a learned potential's was.", "rev-vdW-DF2": [-1.99, 0.57, 9.0, 9.7, 10.2], "r²SCAN+rVV10": [-1.88, 0.71, 7.5, 8.5, 9.2], "optB88-vdW": [-1.64, 0.69, 7.6, 8.6, 9.3], "RPBE": [-0.64, 1.22, 2.0, 3.9, 5.3], "log10_prefactor": 14.7}, {"step": "Ti(CH2)(CH3)Cp2* → Ti(CH3)Cp2* + CH2*", "times": "5", "rev-vdW-DF2": [-1.8, 1.02, 0.2, 2.4, 3.9], "r²SCAN+rVV10": [-1.89, 0.95, 0.9, 3.0, 4.4], "optB88-vdW": [-1.75, 0.77, 2.9, 4.6, 5.8], "RPBE": [-1.6, 0.31, 7.7, 8.6, 9.2], "bonds_at_the_saddle": "Ti–C 3.02 Å", "log10_prefactor": 11.3}, {"step": "Ti(CH3)Cp2* → TiCp2* + CH3*", "times": "5", "rev-vdW-DF2": [-0.87, 0.62, 7.0, 8.1, 8.9], "r²SCAN+rVV10": [-0.93, 0.71, 6.0, 7.3, 8.2], "optB88-vdW": [-0.86, 0.6, 7.2, 8.3, 9.0], "RPBE": [-0.85, 0.56, 7.5, 8.6, 9.3], "bonds_at_the_saddle": "Ti–C 3.20 Å", "log10_prefactor": 13.5}, {"step": "TiCp2* → Ti(cyclo[CCHCHCHCH])(Cp)* + H*", "times": "5", "rev-vdW-DF2": [-1.16, 0.76, 4.8, 6.2, 7.1], "r²SCAN+rVV10": [-1.19, 0.68, 5.7, 6.9, 7.7], "optB88-vdW": [-1.13, 0.78, 4.6, 6.0, 7.0], "RPBE": [-1.44, 0.55, 7.1, 8.1, 8.8], "bonds_at_the_saddle": "C–H 1.48 Å", "log10_prefactor": 12.9}, {"step": "Ti(cyclo[CCHCHCHCH])(Cp)* → Ti(Cp)* + cyclo[CCHCHCHCH]*", "times": "5", "note": "Its top isn't a converged saddle, but is held where a learned potential's was.", "rev-vdW-DF2": [0.05, 0.7, 6.1, 7.2, 8.0], "r²SCAN+rVV10": [0.02, 0.66, 6.6, 7.6, 8.3], "optB88-vdW": [0.05, 0.69, 6.3, 7.3, 8.1], "RPBE": [-0.12, 1.0, 2.9, 4.5, 5.7], "log10_prefactor": 13.3}, {"step": "Ti(Cp)* → Ti(cyclo[CCHCHCHCH])* + H*", "times": "5", "rev-vdW-DF2": [-0.74, 0.77, 5.8, 6.9, 7.7], "r²SCAN+rVV10": [-0.78, 0.84, 5.1, 6.4, 7.3], "optB88-vdW": [-0.58, 0.88, 4.6, 6.0, 6.9], "RPBE": [-0.17, 1.09, 2.4, 4.2, 5.4], "bonds_at_the_saddle": "C–H 1.52 Å", "log10_prefactor": 13.7}, {"step": "Ti(cyclo[CCHCHCHCH])* → Ti* + cyclo[CCHCHCHCH]*", "times": "5", "rev-vdW-DF2": [0.32, 0.75, 4.6, 5.9, 6.9], "r²SCAN+rVV10": [0.43, 0.9, 3.0, 4.6, 5.8], "optB88-vdW": [0.36, 0.74, 4.7, 6.1, 7.1], "RPBE": [0.55, 0.95, 2.5, 4.3, 5.5], "bonds_at_the_saddle": "Ti–C 3.96 Å", "log10_prefactor": 12.6}, {"step": "cyclo[CCHCHCHCH]* → cyclo[CCCHCHCH]* + H*", "times": "10", "rev-vdW-DF2": [-1.62, 0.3, 10.9, 11.2, 11.5], "r²SCAN+rVV10": [-1.73, 0.31, 10.7, 11.1, 11.4], "optB88-vdW": [-1.61, 0.34, 10.4, 10.8, 11.1], "RPBE": [-1.49, 0.37, 10.1, 10.6, 10.9], "bonds_at_the_saddle": "C–H 1.44 Å", "log10_prefactor": 13.8}, {"step": "cyclo[CCCHCHCH]* → cyclo[CCCCHCH]* + H*", "times": "10", "rev-vdW-DF2": [-0.99, 1.29, 0.8, 2.9, 4.4], "r²SCAN+rVV10": [-1.05, 1.36, 0.0, 2.2, 3.8], "optB88-vdW": [-0.93, 1.37, -0.1, 2.2, 3.8], "RPBE": [-0.78, 1.44, -0.9, 1.5, 3.3], "bonds_at_the_saddle": "C–H 1.68 Å", "log10_prefactor": 14.2}, {"step": "CH3* → CH2* + H*", "times": "5", "rev-vdW-DF2": [-0.64, 1.09, 3.4, 5.2, 6.5], "r²SCAN+rVV10": [-0.66, 1.12, 3.1, 4.9, 6.2], "optB88-vdW": [-0.59, 1.14, 2.8, 4.7, 6.1], "RPBE": [-0.45, 1.13, 2.9, 4.8, 6.1], "bonds_at_the_saddle": "C–H 1.54 Å", "log10_prefactor": 14.8}, {"step": "2 CH2* → C2H4*", "times": "5", "rev-vdW-DF2": [0.51, 1.75, -7.0, -3.7, -1.3], "r²SCAN+rVV10": [0.52, 1.85, -8.0, -4.5, -2.1], "optB88-vdW": [0.42, 1.67, -6.2, -3.0, -0.8], "RPBE": [0.17, 1.54, -4.8, -1.8, 0.2], "bonds_at_the_saddle": "C–C 2.28 Å", "log10_prefactor": 11.7}, {"step": "C2H4* → C2H4(g)", "times": "5", "rev-vdW-DF2": [1.95, 1.95, -3.6, 0.0, 2.5], "r²SCAN+rVV10": [2.11, 2.11, -5.4, -1.5, 1.2], "optB88-vdW": [1.86, 1.86, -2.7, 0.7, 3.1], "RPBE": [1.07, 1.07, 5.8, 7.7, 9.1], "log10_prefactor": 17.1}, {"step": "Ti* → Ti(s)", "times": "5", "reaction_energy_eV": {"rev-vdW-DF2": 0.0, "r²SCAN+rVV10": -0.03, "optB88-vdW": -0.03, "RPBE": 0.03}}, {"step": "Ti(s) + Si* → TiSi(s)", "times": "5", "reaction_energy_eV": {"rev-vdW-DF2": -1.29, "r²SCAN+rVV10": -1.45, "optB88-vdW": -1.22, "RPBE": -1.39}}, {"step": "5/2 TiSi(s) → 1/2 Ti5Si3(s) + Si*", "times": "2", "reaction_energy_eV": {"rev-vdW-DF2": 0.51, "r²SCAN+rVV10": 0.6, "optB88-vdW": 0.47, "RPBE": 0.6}}]}, {"dose": "SiCl4", "sum": "13 SiCl4(g) → 13 SiCl2* + 26 Cl*", "steps": [{"step": "SiCl4(g) → SiCl4*", "times": "13", "rev-vdW-DF2": [-2.35, 0.0, 4.8, 4.8, 4.7], "r²SCAN+rVV10": [-2.31, 0.0, 4.8, 4.8, 4.7], "optB88-vdW": [-2.35, 0.0, 4.8, 4.8, 4.7], "RPBE": [-0.93, 0.0, 4.8, 4.8, 4.7]}, {"step": "SiCl4* → SiCl3* + Cl*", "times": "13", "rev-vdW-DF2": [-2.46, 0.02, 12.2, 12.2, 12.3], "r²SCAN+rVV10": [-2.62, 0.03, 12.1, 12.1, 12.1], "optB88-vdW": [-2.39, 0.0, 12.3, 12.3, 12.3], "RPBE": [-2.21, 0.0, 12.3, 12.3, 12.3], "bonds_at_the_saddle": "Cl–Si 2.79 Å", "log10_prefactor": 12.4}, {"step": "SiCl3* → SiCl2* + Cl*", "times": "13", "rev-vdW-DF2": [-1.49, 0.63, 6.4, 7.5, 8.3], "r²SCAN+rVV10": [-1.47, 0.8, 4.5, 6.0, 7.0], "optB88-vdW": [-1.48, 0.59, 6.8, 7.8, 8.6], "RPBE": [-1.27, 0.67, 5.9, 7.2, 8.0], "bonds_at_the_saddle": "Si–Cl 3.09 Å", "log10_prefactor": 13.0}]}, {"dose": "H2", "sum": "10 cyclo[CCCCHCH]* + 13 SiCl2* + 36 H2(g) + 26 Cl* + 40 H* → 10 cyclo[CH(SiH3)CHCHCHCH](g) + 52 HCl(g) + 3 Si*", "steps": [{"step": "SiCl2* → SiCl* + Cl*", "times": "13", "rev-vdW-DF2": [-0.86, 0.64, 6.3, 7.5, 8.3], "r²SCAN+rVV10": [-0.87, 0.63, 6.3, 7.5, 8.3], "optB88-vdW": [-0.82, 0.59, 6.7, 7.8, 8.6], "RPBE": [-0.66, 8.3, 9.1, 9.7], "bonds_at_the_saddle": "Si–Cl 3.13 Å", "log10_prefactor": 13.1}, {"step": "H2(g) → H2*", "times": "36", "rev-vdW-DF2": [-0.38, 0.0, 5.8, 5.7, 5.7], "r²SCAN+rVV10": [-0.42, 0.0, 5.8, 5.7, 5.7], "optB88-vdW": [-0.36, 0.0, 5.8, 5.7, 5.7], "RPBE": [-0.17, 0.0, 5.6, 5.5, 5.4]}, {"step": "H2* → 2 H*", "times": "36", "rev-vdW-DF2": [-2.3, 0.1, 11.6, 11.7, 11.8], "r²SCAN+rVV10": [-2.49, 0.1, 11.6, 11.8, 11.9], "optB88-vdW": [-2.28, 0.12, 11.4, 11.6, 11.7], "RPBE": [-2.16, 0.12, 11.4, 11.6, 11.7], "bonds_at_the_saddle": "H–H 0.84 Å", "log10_prefactor": 12.7}, {"step": "cyclo[CCCCHCH]* + H* → cyclo[CCCHCHCH]*", "times": "10", "rev-vdW-DF2": [0.99, 2.27, -10.6, -6.4, -3.4], "r²SCAN+rVV10": [1.05, 2.41, -12.0, -7.6, -4.5], "optB88-vdW": [0.93, 2.3, -10.9, -6.6, -3.6], "RPBE": [0.78, 2.22, -10.0, -5.9, -3.0], "bonds_at_the_saddle": "C–H 1.68 Å", "log10_prefactor": 13.6}, {"step": "cyclo[CCCHCHCH]* + H* → cyclo[CCHCHCHCH]*", "times": "10", "rev-vdW-DF2": [1.62, 1.91, -6.7, -3.2, -0.8], "r²SCAN+rVV10": [1.73, 2.04, -8.1, -4.3, -1.7], "optB88-vdW": [1.61, 1.95, -7.1, -3.6, -1.0], "RPBE": [1.49, 1.86, -6.1, -2.7, -0.3], "bonds_at_the_saddle": "C–H 1.44 Å", "log10_prefactor": 13.6}, {"step": "cyclo[CCHCHCHCH]* + H* → (Cp)*", "times": "10", "rev-vdW-DF2": [0.9, 1.66, -4.7, -1.6, 0.6], "r²SCAN+rVV10": [1.01, 1.79, -6.0, -2.7, -0.4], "optB88-vdW": [0.83, 1.65, -4.6, -1.5, 0.7], "RPBE": [0.69, 1.54, -3.4, -0.5, 1.5], "bonds_at_the_saddle": "C–H 1.53 Å", "log10_prefactor": 13.0}, {"step": "SiCl* + H* → HCl* + Si*", "times": "52", "note": "Its top isn't a converged saddle, but is held where a learned potential's was.", "rev-vdW-DF2": [2.22, 2.27, -11.2, -7.0, -4.0], "r²SCAN+rVV10": [2.28, 2.34, -11.9, -7.6, -4.5], "optB88-vdW": [2.22, 2.27, -11.2, -7.0, -4.0], "RPBE": [2.06, 2.15, -9.9, -5.9, -3.1], "log10_prefactor": 13.0}, {"step": "(Cp)* + Si* → cyclo[CH(Si)CHCHCHCH]*", "times": "10", "rev-vdW-DF2": [1.2, 1.25, 0.5, 2.7, 4.3], "r²SCAN+rVV10": [1.19, 1.27, 0.3, 2.5, 4.1], "optB88-vdW": [1.22, 1.27, 0.3, 2.5, 4.1], "RPBE": [1.15, 1.17, 1.3, 3.4, 4.8], "bonds_at_the_saddle": "Si–C 2.34 Å", "log10_prefactor": 13.7}, {"step": "cyclo[CH(Si)CHCHCHCH]* + H* → cyclo[CH(SiH)CHCHCHCH]*", "times": "10", "rev-vdW-DF2": [0.84, 1.42, -1.9, 0.7, 2.6], "r²SCAN+rVV10": [0.89, 1.54, -3.2, -0.4, 1.6], "optB88-vdW": [0.84, 1.51, -2.9, -0.1, 1.9], "RPBE": [0.83, 1.43, -2.0, 0.6, 2.4], "bonds_at_the_saddle": "Si–H 2.37 Å", "log10_prefactor": 13.2}, {"step": "cyclo[CH(SiH)CHCHCHCH]* + H* → cyclo[CH(SiH2)CHCHCHCH]*", "times": "10", "rev-vdW-DF2": [0.75, 1.43, -1.2, 1.5, 3.5], "r²SCAN+rVV10": [0.8, 1.58, -2.8, 0.3, 2.4], "optB88-vdW": [0.6, 1.29, 0.3, 2.8, 4.6], "RPBE": [0.22, 0.88, 4.7, 6.4, 7.7], "bonds_at_the_saddle": "Si–H 2.56 Å", "log10_prefactor": 14.1}, {"step": "cyclo[CH(SiH2)CHCHCHCH]* + H* → cyclo[CH(SiH3)CHCHCHCH]*, with no saddle by assumption", "times": "10", "note": "Many starts of cyclo[CH(SiH3)CHCHCHCH]* fell apart as they relaxed on the learned potential PET-MAD, so the simulation lets it split and rejoin with no saddle, beside any path that has one. DFT didn't test that.", "reaction_energy_eV": {"rev-vdW-DF2": 1.32, "r²SCAN+rVV10": 1.37, "optB88-vdW": 1.27, "RPBE": 0.93}}, {"step": "cyclo[CH(SiH3)CHCHCHCH]* → cyclo[CH(SiH3)CHCHCHCH](g)", "times": "10", "rev-vdW-DF2": [2.68, 2.68, -10.0, -5.1, -1.7], "r²SCAN+rVV10": [2.84, 2.84, -11.8, -6.6, -3.0], "optB88-vdW": [2.58, 2.58, -9.0, -4.3, -1.0], "RPBE": [1.64, 1.64, 1.1, 4.0, 6.1], "log10_prefactor": 18.4}, {"step": "HCl* → HCl(g)", "times": "52", "rev-vdW-DF2": [0.48, 0.48, 9.7, 10.4, 10.9], "r²SCAN+rVV10": [0.53, 0.53, 9.2, 10.0, 10.6], "optB88-vdW": [0.49, 0.49, 9.6, 10.4, 10.9], "RPBE": [0.08, 0.08, 13.0, 13.1, 13.1], "log10_prefactor": 14.7}, {"step": "Cl* + Si* → SiCl*", "times": "39", "rev-vdW-DF2": [1.47, 1.53, -2.9, -0.1, 1.9], "r²SCAN+rVV10": [1.6, 1.68, -4.5, -1.4, 0.8], "optB88-vdW": [1.46, 1.49, -2.5, 0.3, 2.2], "RPBE": [1.27, 1.33, -0.8, 1.6, 3.4], "bonds_at_the_saddle": "Si–Cl 2.59 Å", "log10_prefactor": 13.3}]}]}, "competing_reactions": {"fastest_steps_of_each_reactant_and_ligand": {"Ti(CH3)2Cp2*": [{"step": "Ti(CH3)2Cp2* → Ti(CH2)(CH3)Cp2* + H*", "values": "as above"}, {"step": "Ti(CH3)2Cp2* → Ti(cyclo[CCHCHCHCH])(CH3)2(Cp)* + H*", "rev-vdW-DF2": [-1.57, 0.46, 8.7, 9.4, 9.9], "r²SCAN+rVV10": [-1.55, 0.54, 7.9, 8.7, 9.3], "optB88-vdW": [-1.44, 0.47, 8.6, 9.3, 9.8], "RPBE": [-0.82, 0.74, 5.7, 6.9, 7.8], "bonds_at_the_saddle": "C–H 1.72 Å", "log10_prefactor": 13.4}, {"step": "Ti(CH3)2Cp2* → Ti(CH3)2(Cp)* + (Cp)*", "note": "Its top isn't a converged saddle, but is held where a learned potential's was.", "rev-vdW-DF2": [-2.51, 8.4, 9.2, 9.7], "r²SCAN+rVV10": [-2.44, 0.42, 8.6, 9.3, 9.8], "optB88-vdW": [-2.22, 0.42, 8.6, 9.4, 9.9], "RPBE": [-1.46, 8.4, 9.2, 9.7], "log10_prefactor": 13.1}, {"step": "Ti(CH3)2Cp2* → Ti(CH3)2Cp2(g)", "rev-vdW-DF2": [1.81, 1.81, -1.1, 2.2, 4.6], "r²SCAN+rVV10": [1.92, 1.92, -2.3, 1.3, 3.7], "optB88-vdW": [1.82, 1.82, -1.2, 2.2, 4.5], "RPBE": [0.14, 0.14, 13.0, 13.1, 13.1], "log10_prefactor": 18.2}], "SiCl4*": [{"step": "SiCl4* → SiCl3* + Cl*", "values": "as above"}, {"step": "SiCl4* → SiCl4(g)", "rev-vdW-DF2": [2.35, 2.35, -8.3, -4.1, -1.2], "r²SCAN+rVV10": [2.31, 2.31, -7.9, -3.8, -0.9], "optB88-vdW": [2.35, 2.35, -8.2, -4.1, -1.1], "RPBE": [0.93, 0.93, 6.8, 8.4, 9.4], "log10_prefactor": 16.6}], "H2*": [{"step": "H2* → 2 H*", "values": "as above"}, {"step": "H2* → H2(g)", "rev-vdW-DF2": [0.38, 0.38, 10.9, 11.4, 11.8], "r²SCAN+rVV10": [0.42, 0.42, 10.5, 11.1, 11.5], "optB88-vdW": [0.36, 0.36, 11.2, 11.7, 12.0], "RPBE": [0.17, 0.17, 13.0, 13.1, 13.1], "log10_prefactor": 14.8}], "CH3*": [{"step": "CH3* → CH2* + H*", "values": "as above"}, {"step": "CH3* → CH3(g)", "rev-vdW-DF2": [3.22, 3.22, -16.3, -10.5, -6.4], "r²SCAN+rVV10": [3.15, 3.15, -15.5, -9.9, -5.9], "optB88-vdW": [3.12, 3.12, -15.3, -9.7, -5.7], "RPBE": [2.5, 2.5, -8.7, -4.2, -1.1], "log10_prefactor": 17.8}], "(Cp)*": [{"step": "(Cp)* → cyclo[CCHCHCHCH]* + H*", "rev-vdW-DF2": [-0.9, 0.76, 6.1, 7.3, 8.1], "r²SCAN+rVV10": [-1.01, 0.78, 5.9, 7.1, 8.0], "optB88-vdW": [-0.83, 0.82, 5.4, 6.8, 7.7], "RPBE": [-0.69, 0.85, 5.1, 6.5, 7.4], "bonds_at_the_saddle": "C–H 1.53 Å", "log10_prefactor": 14.0}]}, "the_precursor_alone": {"about": "One dose and purge of the precursor on the clean face at 400 °C, in rev-vdW-DF2's simulation.", "gases_given_off_less_taken_up_per_nm2": {"H2(g)": 3.4, "Ti(CH3)2Cp2(g)": -0.81}, "left_on_each_nm2": {"H*": 2.1, "cyclo[CCCCHCH]*": 1.6, "C*": 0.82, "Ti*": 0.81, "C2H2*": 0.39}, "one_of_its_routes": "Ti(CH3)2Cp2(g) → Ti* + 2 cyclo[CCCCHCH]* + 5 H2(g) + C2H2*", "steps": [{"step": "Ti(CH3)2Cp2(g) → Ti(CH3)2Cp2*", "values": "as above"}, {"step": "Ti(CH3)2Cp2* → Ti(CH3)2(Cp)* + (Cp)*", "values": "as above"}, {"step": "Ti(CH3)2(Cp)* → Ti(CH3)(Cp)* + CH3*", "rev-vdW-DF2": [-0.91, 0.41, 7.9, 8.6, 9.2], "r²SCAN+rVV10": [-0.93, 0.49, 7.1, 8.0, 8.6], "optB88-vdW": [-0.85, 7.6, 8.4, 9.0], "RPBE": [-0.77, 0.49, 7.0, 7.9, 8.6], "bonds_at_the_saddle": "Ti–C 2.78 Å", "log10_prefactor": 12.3}, {"step": "Ti(CH3)(Cp)* → Ti(Cp)* + CH3*", "rev-vdW-DF2": [-0.81, 0.61, 6.2, 7.5, 8.4], "r²SCAN+rVV10": [-0.83, 0.68, 5.4, 6.9, 7.9], "optB88-vdW": [-0.84, 0.6, 6.4, 7.6, 8.5], "RPBE": [-1.29, 0.27, 9.9, 10.5, 11.0], "bonds_at_the_saddle": "Ti–C 2.62 Å", "log10_prefactor": 12.9}, {"step": "Ti(Cp)* → Ti(cyclo[CCHCHCHCH])* + H*", "values": "as above"}, {"step": "Ti(cyclo[CCHCHCHCH])* → Ti* + cyclo[CCHCHCHCH]*", "values": "as above"}, {"step": "(Cp)* → cyclo[CCHCHCHCH]* + H*", "values": "as above"}, {"step": "cyclo[CCHCHCHCH]* → cyclo[CCCHCHCH]* + H*", "times": "2", "values": "as above"}, {"step": "cyclo[CCCHCHCH]* → cyclo[CCCCHCH]* + H*", "times": "2", "values": "as above"}, {"step": "CH3* → CH2* + H*", "times": "2", "values": "as above"}, {"step": "CH2* → CH* + H*", "times": "2", "rev-vdW-DF2": [-0.99, 0.52, 7.9, 8.8, 9.3], "r²SCAN+rVV10": [-1.1, 0.53, 7.8, 8.6, 9.2], "optB88-vdW": [-1.02, 0.53, 7.8, 8.7, 9.3], "RPBE": [-1.0, 0.49, 8.2, 9.0, 9.6], "bonds_at_the_saddle": "C–H 1.58 Å", "log10_prefactor": 13.3}, {"step": "2 CH* → C2H2*", "rev-vdW-DF2": [-0.47, 1.39, -2.3, 0.3, 2.1], "r²SCAN+rVV10": [-0.4, 1.49, -3.4, -0.6, 1.3], "optB88-vdW": [-0.41, 1.38, -2.3, 0.3, 2.2], "RPBE": [-0.48, 1.34, -1.8, 0.7, 2.5], "bonds_at_the_saddle": "C–C 2.36 Å", "log10_prefactor": 12.5}, {"step": "2 H* → H2*", "times": "5", "rev-vdW-DF2": [2.3, 2.41, -12.1, -7.6, -4.4], "r²SCAN+rVV10": [2.49, 2.59, -14.1, -9.2, -5.8], "optB88-vdW": [2.28, 2.4, -12.1, -7.5, -4.4], "RPBE": [2.16, 2.29, -10.9, -6.5, -3.5], "bonds_at_the_saddle": "H–H 0.84 Å", "log10_prefactor": 13.6}, {"step": "H2* → H2(g)", "times": "5", "values": "as above"}]}, "by_thermodynamics": {"about": "Each reactant's most favourable overall reaction by itself or with the film, whatever its rate, among the calculated solids and this network's gases, by rev-vdW-DF2's free energy at 300 °C.", "Ti(CH3)2Cp2": {"reaction": "76/5 Ti5Si3(s) + Ti(CH3)2Cp2(g) → 57/5 Ti5Si4(s) + 8 TiH2(s) + 12 TiC(s)", "electronic energy, and free energy at 200, 300 and 400 °C with each gas at 1 bar, in eV": {"rev-vdW-DF2": [-22.35, -21.2, -20.69, -20.15], "r²SCAN+rVV10": [-23.09, -21.93, -21.42, -20.89], "optB88-vdW": [-23.26, -22.11, -21.6, -21.06], "RPBE": [-13.84, -12.68, -12.17, -11.64]}, "agreement": "The functionals agree on the sign at 300 °C, where they differ by up to 9.43 eV, or 50% of its mean size."}, "SiCl4": {"reaction": "13/5 Ti5Si3(s) + SiCl4(g) → 11/5 Ti5Si4(s) + 2 TiCl2(s)", "electronic energy, and free energy at 200, 300 and 400 °C with each gas at 1 bar, in eV": {"rev-vdW-DF2": [-3.68, -2.5, -2.27, -2.05], "r²SCAN+rVV10": [-3.76, -2.58, -2.35, -2.12], "optB88-vdW": [-3.99, -2.81, -2.58, -2.36], "RPBE": [-1.51, -0.33, -0.11, 0.12]}, "agreement": "The functionals agree on the sign at 300 °C, where they differ by up to 2.47 eV, or 135% of its mean size."}, "H2": "none"}, "decomposition_in_the_gas": {"method": "Single points in Gaussian bases in our DFT code, on PBE0-D3(BJ) structures, for the single steps that a search with the learned potential OrbMol-v2 found likeliest. Saddles have transition-state theory's rates, and bonds that break without one a ceiling, from rejoining at every collision. The rates are for 10 Pa of the vapour in 100 Pa of N2, and are forward ones alone, so less is lost where the products rejoin. Surfaces, chains and routes of several steps aren't counted, and can be far faster. Against 5 measured rates of silanes' and aluminium alkyls' eliminations at high pressure, the rates were off by a mean factor of 18.1 in ωB97M-V, 19.8 in PBE0-D3(BJ) and 86.0 in r²SCAN-D4. As free-energy barriers, in ωB97M-V, 8 differences between them of over 0.2 eV (0.68 on average) were 29% off, and 100% had the right sign. So ωB97M-V missed our pass mark (tenfold, with differences under 50% off and 85% right in sign). No transition metal's rate was checked, nor the slowing at low pressure. These rates aren't in the simulation.", "Ti(CH3)2Cp2": {"fastest_at_400_°C": "Ti(CH3)2Cp2 → Ti(CH3)Cp2 + CH3", "log10 of a ceiling on the calculated channels' forward rate per second at 200, 300 and 400 °C": {"ωB97M-V": [1.0, 4.1, 6.0], "PBE0-D3(BJ)": [1.0, 4.1, 6.0], "r²SCAN-D4": [0.5, 3.6, 5.8], "ωB97M(2)": [-0.6, 2.1, 4.5], "CCSD(T)": [-0.4, 2.2, 4.4]}}, "SiCl4": {"fastest_at_400_°C": "SiCl4 → SiCl3 + Cl", "log10 of a ceiling on the calculated channels' forward rate per second at 200, 300 and 400 °C": {"ωB97M-V": [-33.7, -25.2, -19.3], "PBE0-D3(BJ)": [-31.8, -23.6, -18.0], "r²SCAN-D4": [-31.6, -23.5, -17.9], "ωB97M(2)": [-33.3, -24.9, -19.1], "CCSD(T)": [-32.7, -24.4, -18.6]}}, "H2": {"fastest_at_400_°C": "H2 → 2 H", "log10 of a ceiling on the calculated channels' forward rate per second at 200, 300 and 400 °C": {"ωB97M-V": [-39.8, -31.6, -25.8], "PBE0-D3(BJ)": [-38.0, -30.1, -24.5], "r²SCAN-D4": [-39.4, -31.3, -25.6], "ωB97M(2)": [-39.8, -31.6, -25.8], "CCSD(T)": [-40.2, -31.9, -26.1]}}}}, "simulated_growth": {"about": "Simulated every 25 °C. Growth is the metal's atoms a nm² in the last cycle, and counts from 0.15. It's unlimited, as in chemical vapour deposition, if it's over 30 or if a dose of the precursor by itself still deposits over a quarter as much after 200 to 1,900 s of it, on the shared steps, which lack any traps or routes that this cycle's add. That deposit may then still be changing, by tenfold or more. What one reactant deposits otherwise is named at about that share, and etching is a net loss of the metal. Such rates assume an endless supply of gas. Self-limited growth needn't be saturated, since the cycle may clear the residues that stop a reactant by itself. A window is where growth is self-limited, the metal's share of the deposit is within 9 at.% of the film's, the precursor doesn't go on depositing with its residues, and no foreign solid is named. One is named only if it's favoured at the end of every dose (in unlimited growth, of the precursor's), among the elements and the incomplete set of compounds, nearly all binary, that were calculated. The face also has to hold over one atom a nm² of each of its foreign elements, even if only in whole ligands, so a solid may be favoured within a window too. Of several, the one that gains most for each of its atoms is named, though another may be more stable. All four functionals put every checked deposition from a halide, a carbonyl or RuO4 too far uphill, by about half of its enthalpy's mean size, so a lack of growth, or etching, may be false even where they agree.", "doubt": "The precursor's carbon has no sink in the model's main runs, so any that stays shuts the face, and limits the growth by assumption. A lack of deposition by the precursor alone, or a window's upper end, is therefore no sign that it's stable. In the other limit, if its carbon can also become graphite with no barrier, which may be too easy, the precursor alone still stops up to 650 °C in rev-vdW-DF2. Other residues, or fragments that don't reach bare C, can still shut the face, so that is no sign of stability either. In rev-vdW-DF2 and optB88-vdW the equations couldn't be integrated at some temperatures up to 400 °C, which count as giving no growth. In rev-vdW-DF2 at 350 °C a dose converts or removes nearly all of the main solid in the one layer within reach, so with a deeper reach it might go on.", "rev-vdW-DF2": {"outcomes": {"50 to 150 °C": "no growth of Ti5Si3, with solid TiCl3 favoured", "175 to 200 °C": "no growth of Ti5Si3, with solid TiC favoured", "225 to 250 °C": "etching, with solid TiC favoured", "275 to 325 °C": "etching, with solid SiC favoured", "350 °C": "etching, with solid SiC favoured; a dose converts or removes nearly all of the main solid within reach, so the amounts may depend on that assumed depth", "375 to 400 °C": "the equations couldn't be integrated", "425 to 650 °C": "etching, with solid C favoured; a dose converts or removes nearly all of the main solid within reach, so the amounts may depend on that assumed depth"}, "°C": [100, 150, 200, 250, 300, 350], "Ti in a cycle": [0, 0, -0.1, -0.34, -0.93, -5.6], "Si in a cycle": [0, 0, -0.063, -0.2, -0.56, -3.4], "Ti from the precursor alone, with no sink for its carbon": [0, 0, 0, 0, 0, 0], "Ti from the precursor alone, if its residues can form solids, and its carbon graphite, with no barrier": [0, 0, 0, 0, 0, 0], "C left in broken ligands by its first dose": [9.3, 9.4, 9.4, 9.1, 9.2, 10], "at_200_°C_where_the_cycles_give_no_growth": {"left_on_each_nm2": {"H*": 3.4, "CH2*": 2.4, "SiCl3*": 1.7, "SiCl2*": 1.2}}}, "r²SCAN+rVV10": {"outcomes": {"50 to 175 °C": "no growth of Ti5Si3, with solid TiCl3 favoured", "200 to 225 °C": "no growth of Ti5Si3, with solid TiC favoured", "250 to 275 °C": "etching, with solid TiC favoured", "300 to 425 °C": "etching, with solid SiC favoured", "450 to 650 °C": "etching, with solid C favoured; a dose converts or removes nearly all of the main solid within reach, so the amounts may depend on that assumed depth"}, "°C": [100, 150, 200, 250, 300, 350, 400], "Ti in a cycle": [0, 0, -0.033, -0.43, -0.88], "Si in a cycle": [0, 0, -0.02, -0.13, -0.26, -0.53], "Ti from the precursor alone, with no sink for its carbon": [0, 0, 0, 0, 0, 0, 0], "Ti from the precursor alone, if its residues can form solids, and its carbon graphite, with no barrier": [0, 0, 0, 0, 0, 0, 0], "C left in broken ligands by its first dose": [9.0, 9.5, 9.6, 9.2, 9.1, 9.5, 10], "at_225_°C_where_the_cycles_give_no_growth": {"left_on_each_nm2": {"H*": 3.3, "CH2*": 2.4, "SiCl3*": 2.0, "cyclo[CCCHCHCH]*": 1.3}}}, "optB88-vdW": {"outcomes": {"50 to 150 °C": "no growth of Ti5Si3, with solid TiCl3 favoured", "175 to 200 °C": "no growth of Ti5Si3, with solid TiC favoured", "225 to 250 °C": "etching, with solid TiC favoured", "275 to 300 °C": "etching, with solid SiC favoured", "325 °C": "etching, with solid SiC favoured; a dose converts or removes nearly all of the main solid within reach, so the amounts may depend on that assumed depth", "350 to 375 °C": "the equations couldn't be integrated", "400 to 650 °C": "etching, with solid C favoured; a dose converts or removes nearly all of the main solid within reach, so the amounts may depend on that assumed depth"}, "°C": [100, 150, 200, 250, 300, 400], "Ti in a cycle": [0, -0.012, -0.11, -0.4, -2.3, -9.4], "Si in a cycle": [0, -0.0072, -0.066, -0.24, -1.4, -5.6], "Ti from the precursor alone, with no sink for its carbon": [0, 0, 0, 0, 0, 0], "Ti from the precursor alone, if its residues can form solids, and its carbon graphite, with no barrier": [0, 0, 0, 0, 0, 0], "still_changing_in_the_last_cycle": "150 °C", "C left in broken ligands by its first dose": [9.3, 9.4, 9.4, 9.2, 9.6, 10], "at_200_°C_where_the_cycles_give_no_growth": {"left_on_each_nm2": {"H*": 3.0, "CH2*": 2.2, "cyclo[CCCHCHCH]*": 1.9, "SiCl2*": 1.8}}}, "RPBE": {"outcomes": {"50 to 300 °C": "no growth of Ti5Si3", "325 to 450 °C": "etching", "475 to 650 °C": "etching; a dose converts or removes nearly all of the main solid within reach, so the amounts may depend on that assumed depth"}, "°C": [100, 150, 200, 250, 300, 350, 400], "Ti in a cycle": [0, 0, -0.0086, -0.025, -0.13, -0.53, -1.2], "Si in a cycle": [0.0078, 0, 0, -0.015, -0.078, -0.32, -0.73], "Ti from the precursor alone, with no sink for its carbon": [0, 0, 0, 0, 0, 0, 0], "Ti from the precursor alone, if its residues can form solids, and its carbon graphite, with no barrier": [0, 0, 0, 0, 0, 0, 0], "still_changing_in_the_last_cycle": "200 °C", "C left in broken ligands by its first dose": [0, 0.0052, 0.011, 0.02, 0.034, 0.052, 0.079], "at_300_°C_where_the_cycles_give_no_growth": {"left_on_each_nm2": {"Si*": 6.2, "H*": 2.1, "C*": 2.0, "Cl*": 1.7}}}, "rev-vdW-DF2, if every adsorbate crowds every other": {"50 to 175 °C": "no growth of Ti5Si3, with solid TiCl3 favoured", "200 to 650 °C": "no growth of Ti5Si3, with solid TiC favoured"}, "rev-vdW-DF2, if a metal atom can join or leave the film with one halogen, as at a kink": {"50 to 150 °C": "no growth of Ti5Si3, with solid TiCl3 favoured", "175 to 200 °C": "no growth of Ti5Si3, with solid TiC favoured", "225 to 325 °C": "etching, with solid SiC favoured", "350 °C": "etching, with solid SiC favoured; a dose converts or removes nearly all of the main solid within reach, so the amounts may depend on that assumed depth", "375 to 500 °C": "the equations couldn't be integrated", "525 to 650 °C": "etching, with solid C favoured; a dose converts or removes nearly all of the main solid within reach, so the amounts may depend on that assumed depth"}}, "one_simulated_cycle": {"about": "Cycle 100 of rev-vdW-DF2's simulation at 350 °C, on each nm². Only the largest amounts are given.", "doses": [{"dose": "Ti(CH3)2Cp2", "gases_given_off_less_taken_up": {"H2(g)": 0.012}, "left_after_its_purge": {"H*": 2.1, "Cl*": 2.0, "Si*": 1.9, "C*": 1.9, "cyclo[CCCCHCH]*": 1.6, "TiCl3*": 0.56}, "change_in_solids": {"TiSi(s)": 3.3, "TiSi2(s)": 2.5, "Ti5Si3(s)": -1.1, "Ti5Si4(s)": 0.036}}, {"dose": "SiCl4", "gases_given_off_less_taken_up": {"SiCl2(g)": 18, "SiCl4(g)": -15, "TiCl4(g)": 5.5, "SiHCl3(g)": 0.062}, "left_after_its_purge": {"Si*": 4.9, "H*": 2.1, "C*": 1.9, "cyclo[CCCCHCH]*": 1.6, "Cl*": 1.2, "SiCl2*": 0.87}, "change_in_solids": {"TiSi(s)": -3.3, "TiSi2(s)": -1.9, "Ti5Si4(s)": -0.036}}, {"dose": "H2", "gases_given_off_less_taken_up": {"TiCl4(g)": 0.12, "H2(g)": -0.077, "SiHCl3(g)": 0.037, "SiH2Cl2(g)": 0.011}, "left_after_its_purge": {"Si*": 7.0, "H*": 2.2, "C*": 1.9, "cyclo[CCCCHCH]*": 1.6, "TiCl3*": 0.95, "Cl*": 0.72}, "change_in_solids": {"TiSi2(s)": -0.66}}]}, "simulated_window_up_to_400_°C": {"rev-vdW-DF2": "none", "r²SCAN+rVV10": "none", "optB88-vdW": "none", "RPBE": "none", "agreement": "No functional has one.", "rev-vdW-DF2, if every adsorbate crowds every other": "none", "rev-vdW-DF2, if a metal atom can join or leave the film with one halogen, as at a kink": "none"}}